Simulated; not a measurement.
{"formula": "HfTa4Nb3", "space_group": "P4/mmm", "property": "plasma frequency and Fermi velocity", "method": {"name": "r²SCAN", "program": "The DFT code and BoltzTraP2 26.3.1", "known_error": "In our tests on 28 metals, its plasma frequencies missed the measured ones by 13% in the median and were mostly too high, most of all in the magnets Fe and FeSn, at 1.7 and 2.6 times the measured."}, "notes": ["BoltzTraP2 interpolated the bands from 354 irreducible k-points. The sums over the Fermi surface are at 300 K, without spin–orbit coupling. The plasma frequency is Drude's, unscreened. All electrons are taken to have one mean free path λ, which isn't calculated. Correlations that make electrons heavier are left out."], "structure": {"cell": {"a": 4.693, "c": 6.729}, "sites": [["Hf", "1a", 0, 0, 0], ["Ta", "4i", 0, 0.5, 0.2616], ["Nb", "1b", 0, 0, 0.5], ["Nb", "1c", 0.5, 0.5, 0], ["Nb", "1d", 0.5, 0.5, 0.5]], "relaxed_in": "r²SCAN", "starting_structure": "a calculated one from the Alexandria database"}, "values": {"plasma_frequency_eV": 7.12, "rms_fermi_velocity_1e5_m_per_s": 5.1, "resistivity_times_mean_free_path_1e-16_ohm_m2": 5.22, "lowest_plasma_frequency_eV": 6.78, "highest_plasma_frequency_eV": 7.29, "resistivity_times_mean_free_path_along_best_axis_1e-16_ohm_m2": 5.03, "resistivity_times_mean_free_path_along_worst_axis_1e-16_ohm_m2": 5.63}, "ground_state": {"method": "r²SCAN", "program": "dft", "energy_above_hull_meV_per_atom": 61, "magnetic_order": "none"}, "notes_on_the_results": {"notes": ["The plasma frequency is 7.29 eV in the ab plane and 6.78 along c, with a root mean square of 7.12. On their own k-mesh, these sums have 1.38 states per eV and atom at the Fermi level.", "The resistivity times λ is 5.03 × 10⁻¹⁶ Ω m² in the ab plane and 5.63 along c, with a harmonic mean of 5.22."]}, "run_times": {"this_property": ["r²SCAN single point with band energies, 2 runs (8 atoms, 294 k-points): 14 s (bands at 60 k-points) and 16 s (bands at 144 k-points) on 4 vCPUs (AMD EPYC).", "r²SCAN single point with band energies, 3 runs (8 atoms, 294 k-points): from 9 s to 12 s (both of those: bands at 320 k-points) on 16 vCPUs (AMD EPYC), summing to 31 s.", "BoltzTraP2, band interpolation and Boltzmann transport, 3 runs (8 atoms, 10 bands): from 6 s (144 irreducible k-points) to 9 s (354 irreducible k-points) on 4 vCPUs (AMD EPYC), summing to 22 s.", "Together these used 12 vCPU-minutes."]}}